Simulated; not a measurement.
{"formula": "Y2Ti3Ge4", "space_group": "P2_1/c", "property": "magnetic ground state among collinear orders", "method": {"name": "r²SCAN", "program": "dft", "known_error": "On metals with no moment on V to Ni or in an f shell in our tests, it told rightly whether a magnet has a net moment or is an antiferromagnet in 4 of 7, gave moments to 7 of 18 that have no magnetic order, and made weak magnets' moments several times too large. Its competing phases and elements may have used any of our builds. Put on one zero, their energies agreed within 0.13 meV per atom in nine of ten, but about one magnetic run in fifty ended in another state."}, "notes": ["The moments are spins alone, and a site's is that within a sphere whose radius is about 0.4 of its atom's shortest bond.", "A label such as Ti1 counts that element's sites, in the structure's order.", "The polarisation is averaged over about 0.1 eV.", "r²SCAN can give a metal moments that are too large, or that the real one lacks, and can choose the wrong order."], "caution": "Some of these results are doubtful; see the notes after them.", "values": {"magnetic_order": "ferromagnetic", "kind_of_order_is_decided_in_this_method": true, "net_moment_μB_per_formula_unit": 2.35, "magnetisation_T": 0.16, "site_moments_μB": {"Y": 0.08, "Ti1": 0.72, "Ti2": 0.43, "Ge1": -0.05, "Ge2": -0.05}, "spin_polarisation_at_fermi_level_percent": 6, "list_of_orders": [{"order": "parallel spins", "energy_meV_per_magnetic_atom": 0}, {"order": "spins opposed in none of the Ti1–Ti2 pairs at 3.11 Å, all of the Ti2–Ti2 pairs at 4.77 Å and none of the Ti1–Ti1 pairs at 5.01 Å (0.2 to 0.7 μB on Ti)", "energy_meV_per_magnetic_atom": 14.0}, {"order": "spins opposed in none of the Ti1–Ti2 pairs at 3.11 Å and half of the Ti1–Ti1 pairs at 5.01 Å (0.3 to 0.6 μB on only 2/3 of the Ti)", "energy_meV_per_magnetic_atom": 16.4}]}, "structure": {"cell": {"a": 7.165, "b": 7.159, "c": 7.001, "beta": 109.76}, "sites": [["Y", "4e", 0.3096, 0.1727, 0.439], ["Ti", "2a", 0, 0, 0], ["Ti", "4e", 0.2452, 0.6706, 0.2529], ["Ge", "4e", 0.002, 0.1319, 0.6357], ["Ge", "4e", 0.4138, 0.5437, 0.6434]], "relaxed_in": "r²SCAN", "starting_structure": "a calculated one from the Alexandria database"}, "ground_state": {"method": "r²SCAN", "program": "dft", "energy_above_hull_meV_per_atom": 0}, "notes_on_the_results": {"notes": ["By their coarse meshes of k-points, the list's energies can be several meV off.", "This is the lowest state found from 11 collinear starts. The list's distances and energies, per Ti, are from rougher runs with fewer k-points, on the structure relaxed from parallel spins. With the two compared states relaxed and with the full k-points, the best other state lies 13.2 meV per Ti higher. The list leaves out further states, from +17.5 up."]}}